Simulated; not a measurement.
{"formula": "Co4Ni15Ge", "space_group": "P4/mmm", "property": "plasma frequency and Fermi velocity", "method": {"name": "r²SCAN", "program": "The DFT code and BoltzTraP2 26.3.1", "known_error": "In our tests on 28 metals, its plasma frequencies missed the measured ones by 13% in the median and were mostly too high, most of all in the magnets Fe and FeSn, at 1.7 and 2.6 times the measured."}, "notes": ["BoltzTraP2 interpolated the bands from 4300 irreducible k-points. The sums over the Fermi surface are at 300 K, without spin–orbit coupling. The plasma frequency is Drude's, unscreened. All electrons are taken to have one mean free path λ, which isn't calculated. Correlations that make electrons heavier are left out.", "These are the figures of the magnetic order that is given, and can change much with that order.", "The remaining notes are on the crystal's structure and ground state.", "r²SCAN puts the magnetic metals Cr, Fe and Co too low in energy beside many of their compounds, so one that has been made can seem unstable, most of all where that element is among its competing phases.", "r²SCAN can give a metal moments that are too large, or that the real one lacks, and can choose the wrong order."], "caution": "The crystal's structure or ground state is in some doubt; see the notes after the results.", "structure": {"cell": {"a": 3.493, "c": 17.602}, "sites": [["Co", "2g", 0, 0, 0.2018], ["Co", "2g", 0, 0, 0.4014], ["Ni", "1c", 0.5, 0.5, 0], ["Ni", "2e", 0, 0.5, 0.5], ["Ni", "2h", 0.5, 0.5, 0.2014], ["Ni", "2h", 0.5, 0.5, 0.4001], ["Ni", "4i", 0, 0.5, 0.1023], ["Ni", "4i", 0, 0.5, 0.3014], ["Ge", "1a", 0, 0, 0]], "relaxed_in": "r²SCAN", "starting_structure": "a calculated one from the Alexandria database"}, "values": {"plasma_frequency_eV": 4.8, "rms_fermi_velocity_1e5_m_per_s": 3.1, "resistivity_times_mean_free_path_1e-16_ohm_m2": 9.57, "lowest_plasma_frequency_eV": 4.02, "highest_plasma_frequency_eV": 5.15, "resistivity_times_mean_free_path_along_best_axis_1e-16_ohm_m2": 8.02, "resistivity_times_mean_free_path_along_worst_axis_1e-16_ohm_m2": 15.6, "spin_polarisation_of_current_percent": 56}, "ground_state": {"method": "r²SCAN", "program": "dft", "energy_above_hull_meV_per_atom": 30, "magnetic_order": "ferromagnetic", "kind_of_order_is_decided_in_this_method": false}, "notes_on_the_results": {"notes": ["The plasma frequency is 5.15 eV in the ab plane and 4.02 along c, with a root mean square of 4.80.", "The resistivity times λ is 8.02 × 10⁻¹⁶ Ω m² in the ab plane and 15.6 along c, with a harmonic mean of 9.57.", "The mean plasma frequency is 4.24 eV for the majority spin and 2.26 eV for the minority spin, which add in squares. In these sums the two spins have 0.15 and 0.84 states per eV and atom, with root-mean-square velocities of 7.05 and 1.58 × 10⁵ m/s. With one relaxation time, the current's spin polarisation is 56%, in favour of the majority spin.", "The remaining notes are on the crystal's structure and ground state.", "The magnetic order is undecided, since the lowest states are too close to rank with confidence."]}, "run_times": {"this_property": ["r²SCAN single point with band energies, 49 runs (20 atoms, 1,024 k-points, spin-polarised): from 57 s (bands at 196 k-points) to 6.4 min (bands at 195 k-points) on 16 vCPUs, summing to 2.0 h.", "BoltzTraP2, band interpolation and Boltzmann transport, 5 runs (20 atoms): from 32 s (38 bands, 56 irreducible k-points) to 81 s (41 bands, 1,600 irreducible k-points) on 4 vCPUs (AMD EPYC), summing to 4.5 min.", "BoltzTraP2, band interpolation and Boltzmann transport (20 atoms, 43 bands, 4,300 irreducible k-points): 2.2 min on 32 vCPUs (Intel Xeon).", "Together these used 34 vCPU-hours."]}}